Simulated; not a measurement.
{"formula": "Ag6ZrF12", "space_group": "R-3", "property": "orbital make-up of the electronic states", "method": {"name": "r²SCAN, with Löwdin's projections of the states", "program": "our DFT code", "known_error": "In our tests on 61 crystals, our DFT code and VASP agreed within 0.05 eV on a centre and 1 point on a share nine times in ten, but another choice of orbitals often changes a share by 10 to 60% of itself, and typically moves a centre by 0.1 eV, or by 0.3 for an early metal's d and 0.7 for a metal's p."}, "notes": ["Our DFT code projects the states on free atoms' orbitals, made orthogonal by Löwdin's method, and our own script averages over energy, so counts and shares are approximate.", "A shell's centre is the mean energy of the middle 80% of its filled states, over all its element's atoms, and its marks are the means around their 10% and 90% points. Its count includes its share of the bonds, so a formally empty shell has one too.", "What a shell has below the lowest energy that is counted, as in the 2s bands of N, O and F, is left out, so its count can be short.", "Energies are from the Fermi level, and states are counted down to −12 eV. A shell may have gaps between its marks, so its centre is a mean and needn't be a level. Weight in a distant band can pull a mark far out, and the centre too.", "Densities of states are of both spins, and are converged to about 5%, except beside narrow peaks and in dips. Those at the Fermi level are averaged over about 0.1 eV, so beside a steep edge they take in its tail.", "The rest of the states lies in shells that aren't named, such as most elements' outer s, or in no orbital, as between the atoms. Most metals' empty p shells aren't projected on, so their neighbours' counts and shares take in part of that weight.", "The remaining notes are on the crystal's structure and ground state.", "Without a U, r²SCAN can turn an insulating oxide or halide with moments into a metal.", "r²SCAN can give a metal moments that are too large, or that the real one lacks, and can choose the wrong order."], "values": {"filled_shells": {"Ag 4d": {"electrons_per_atom": 9.7, "centre_eV": -1.68, "lower_mark_eV": -4.0, "upper_mark_eV": -0.7}, "Zr 4d": {"electrons_per_atom": 1.5, "centre_eV": -5.6, "lower_mark_eV": -6.1, "upper_mark_eV": -4.1}, "F 2p": {"electrons_per_atom": 5.6, "centre_eV": -4.37, "lower_mark_eV": -5.6, "upper_mark_eV": -2.2}}, "states_at_the_fermi_level_per_eV_per_atom": 0.46, "mean_states_per_eV_per_atom_in_ranges_from_the_fermi_level": {"−1.5 to 0 eV": 0.98, "−0.3 to 0 eV": 0.43, "0 to 0.3 eV": 0.35, "0 to 1.5 eV": 0.071}, "shares_at_the_fermi_level_percent": {"Ag 4d": 69, "F 2p": 27, "the rest": 4}, "states_at_the_fermi_level_per_eV_per_atom_of_its_element": {"Ag 4d": 1.01, "Zr 4d": 0.031, "F 2p": 0.2}}, "structure": {"cell": {"a": 10.207, "c": 9.678}, "sites": [["Ag", "18f", 0.037, 0.246, 0.6445], ["Zr", "3a", 0, 0, 0], ["F", "18f", 0.0168, 0.2308, 0.3969], ["F", "18f", 0.0473, 0.182, 0.8832]], "relaxed_in": "r²SCAN", "starting_structure": "a calculated one from the Alexandria database"}, "ground_state": {"method": "r²SCAN", "program": "our DFT code", "energy_above_hull_meV_per_atom": 31, "magnetic_order": "ferromagnetic"}, "notes_on_the_results": {"notes": ["Within 1.5 eV of the Fermi level the density of states, per eV and atom and averaged over about 0.1 eV, is highest (2.85) at the lower end of that range. Within 1.5 eV of the Fermi level it is lowest (0.000) at +1.20 eV.", "The remaining notes are on the crystal's structure and ground state.", "The ground state's Fermi level lies about 0.3 eV below a gap of about 1.7 eV, with 2 holes between them for every 19 atoms."]}, "run_times": {"this_property": ["Our DFT code, r²SCAN single point with density of states (19 atoms, 6×6×6 k-mesh, 10×10×10 k-mesh for the density of states, spin-polarised): 81 s on 16 vCPUs (AMD EPYC)."]}}